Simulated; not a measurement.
{"formula": "SrAu2SnSe4", "space_group": "I222", "property": "point defect", "of": {"defect": "F on Se's site"}, "method": {"name": "r²SCAN+rVV10 supercell at one k-point, searched from several starting structures in PBEsol, corrected for its size, and set against HSE06's band edges", "program": "VASP 6.6.1, with our DFT code for the band edges and the permittivity, and pydefect 0.10.1 for the correction"}, "notes": ["Charges from +1 to −1 were calculated, in a supercell of 48 atoms whose images lie 11.4 Å apart. There, at one mean-value k-point, away from Γ, VASP relaxed eight defect structures with PBEsol, and then, with r²SCAN+rVV10, the best at each charge that the defect held. A relaxation stops, often at its first step in the second functional, once it is predicted to gain under 4 meV more in the first or 8 meV in the second, and that gain is counted. One that runs out of steps may have up to 50 meV left. The size correction (after Kumagai and Oba) uses a static permittivity of 9 to 20 by axis."], "caution": "Some of these results are doubtful; see the notes after them.", "values": {"stable_charges": null, "transition_levels": null, "formation_energy_with_fermi_level_at_valence_band_top_eV": null, "formation_energy_with_fermi_level_in_mid_gap_eV": null}, "structure": {"cell": {"a": 6.806, "b": 7.849, "c": 8.288}, "sites": [["Sr", "2a", 0, 0, 0], ["Au", "4h", 0.5, 0.3105, 0], ["Sn", "2d", 0, 0.5, 0], ["Se", "8k", 0.2136, 0.3077, 0.1776]], "relaxed_in": "r²SCAN+rVV10", "starting_structure": "a calculated one, made by putting other elements into a structure from the Materials Project or the Crystallography Open Database and relaxing it with the learned potential PET-OMat"}, "ground_state": {"method": "r²SCAN+rVV10", "program": "our DFT code", "energy_above_hull_meV_per_atom": 54, "magnetic_order": "none"}, "notes_on_the_results": {"notes": ["The band edges are HSE06's, by our DFT code, 1.3 eV apart. Aligned by the mean electrostatic potential, HSE06's valence-band top lies 0.20 eV below r²SCAN+rVV10's, and its conduction-band bottom 0.21 eV above r²SCAN+rVV10's, whose gap is 0.90 eV with the supercell's settings. These values leave out spin–orbit coupling, which narrows the ground state's gap by 0.03 eV. Unless it is said below, a deep level stays put while those edges move, so its depth changes by that edge's shift.", "The defect's levels aren't settled, since at a charge of +1 and −1 the whole cell rearranged. Started from the same rearrangement, the perfect supercell gains nothing that matters in PBEsol, so the rearrangement is the defect's own, and reaches too far for this cell.", "These further numbers aren't settled. States at a charge of +1 and −1 aren't counted, since the whole cell rearranged. If they are counted, then by r²SCAN+rVV10's own states, at +1 and −1, (+1/−1) lies 0.31 eV above the valence-band top. The formation energy in mid-gap is then 1.73 eV, under the conditions of growth that favour the defect most.", "The remaining notes are on the crystal's structure and ground state.", "At its size, the gap in r²SCAN+rVV10 is typically 20 to 40% too narrow, by our tests, and can be under half the real one."], "on_the_method": {"known_error": "Twenty donors' levels were 0.15 eV from measured ones on average, but the seven deeper than 0.1 eV were 0.4 off and the worst 1.4; formation energies were 0.5 eV off for Schottky and Frenkel pairs, nearly all in halides, and a like calculation of neutral oxygen vacancies was 0.8 eV off."}}, "run_times": {"this_property": ["Our DFT code, r²SCAN single point, 2 runs (8 atoms): 11 s (45 k-points) and 18 s (192 k-points) on 4 vCPUs (AMD EPYC).", "Our DFT code, r²SCAN single point with band energies, 2 runs (8 atoms, 108 k-points): 18 s (bands at 8 k-points) and 38 s (bands at 95 k-points) on 4 vCPUs (AMD EPYC).", "Our DFT code, HSE06 single point with band energies (8 atoms, 4×4×4 k-mesh, bands at 1 k-point): 74 s on 16 vCPUs (Intel Xeon).", "Our DFT code, r²SCAN single point with band energies (8 atoms, 108 k-points, bands at 4 k-points): 7 s on 4 vCPUs (AMD EPYC).", "Our DFT code, r²SCAN DFPT Γ-point phonons, permittivity and Born charges with their ground state (8 atoms, 108 k-points, further k-points of its own for the field's response): 93 s on 16 vCPUs (Intel Xeon).", "Our DFT code, r²SCAN DFPT Γ-point phonons with their ground state (8 atoms, 384 k-points): 3.1 min on 16 vCPUs (Intel Xeon).", "pydefect, finite-size charge corrections, 10 runs: 1 to 2 s each on 4 vCPUs (AMD EPYC), summing to 17 s.", "Its runs, timed or not, include those on the perfect crystal, and any on an element, but not those behind its hull of competing phases."]}}